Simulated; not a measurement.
{"formula": "KLiVCl6", "space_group": "C2", "property": "refractive index and optical absorption", "method": {"name": "r²SCAN+U+rVV10 by independent particles, moved to HSE06's gap, without excitons, local fields, phonons or spin–orbit coupling", "program": "dft", "known_error": "We have no test on magnets, and in our tests on 54 other crystals with direct gaps over 1.2 eV, it missed the refractive index measured below the gap by 3% on average."}, "notes": ["HSE06 can hold up moments and open a false gap in a compound that is really a metal, as many with one d electron or a mixed valence are.", "The onsets share the error of HSE06's gap. In our tests on 44 magnetic insulators of 3d metals, HSE06 missed the measured gap, mostly an edge of absorption, by 0.7 eV on average, and was usually too wide.", "Coordinates of k are in the reciprocal axes of the conventional cell.", "The remaining notes are on the crystal's structure and ground state.", "In our tests on five chlorides and bromides, the gap in r²SCAN with a U was up to 1.5 eV too narrow.", "r²SCAN+U+rVV10 can choose the wrong magnetic order, or give one to a crystal that really has none.", "A U can give moments to a compound with one d electron that really has none, as it does the metal SrVO₃, and VO₂, whose ions really pair.", "With a U, an order of the d orbitals can distort a crystal far more than it really does."], "caution": "Some of these results are doubtful; see the notes after them.", "values": {"refractive_index_at_long_wavelengths": 1.85, "electronic_permittivity": 3.43, "refractive_index_at_589_nm": 1.96, "refractive_index_at_589_nm_by_polarisation": {"at 36° from c": 1.92, "at 37° from a": 1.98, "along b": 1.99}, "birefringence_at_long_wavelengths": 0.053, "birefringence_at_589_nm": 0.078, "abbe_number": null, "onset_of_direct_absorption_at_1_per_μm_eV": 2.44, "onset_above_band_gap_eV": 0.05, "onset_of_direct_absorption_at_10_per_μm_eV": 3.07, "direct_absorption_at_589_nm_per_μm": 0, "efficiency_of_an_ideal_solar_cell_0.5_μm_thick_by_direct_absorption_percent": 11.3}, "structure": {"cell": {"a": 6.356, "b": 10.866, "c": 6.682, "beta": 90.37}, "sites": [["K", "2a", 0, 0, 0], ["Li", "2b", 0, 0.6739, 0.5], ["V", "2b", 0, 0.3341, 0.5], ["Cl", "4c", 0.1333, 0.4909, 0.6977], ["Cl", "4c", 0.168, 0.1908, 0.6994], ["Cl", "4c", 0.2057, 0.8204, 0.7066]], "relaxed_in": "r²SCAN+U+rVV10 (U = 1 eV on V)", "starting_structure": "a calculated one from the Alexandria database"}, "ground_state": {"method": "r²SCAN+U+rVV10", "program": "dft", "energy_above_hull_meV_per_atom": 38, "magnetic_order": "ferromagnetic", "kind_of_order_is_decided_in_this_method": false}, "notes_on_the_results": {"notes": ["Every transition is moved up by 1.36 eV, which makes the least direct gap 2.40 eV, as in HSE06. That is also its band gap, to within 0.02 eV.", "The transition across r²SCAN+U+rVV10's least direct gap, at the zone-boundary point k = (0.5, 0.5, −0.5), is forbidden or nearly so: its Kane energy 2|p|²/m is under 0.01 eV. No transition at that point up to 3.0 eV higher has a mean Kane energy of 1 eV.", "Some polarisation reaches 1 per μm at 2.41 eV, and at 2.56 eV all of them do, a spread of 0.15 eV. The first polarisation lies at 17° from a and the last along b, 90° apart.", "Up to 9 eV, the mean ε₂, smoothed by 0.1 eV, has 5 peaks, of which the lowest in energy and the most prominent are 1.5 at 3.2 eV, 2.5 at 3.9 eV, 3.0 at 5.8 eV and 2.8 at 7.3 eV.", "The mean index rises by 0.1201 from 656 to 486 nm, for an Abbe number of 8.0, which doesn't count, since the crystal absorbs at or near those wavelengths.", "Sunlight (AM1.5G) offers 7.7 mA/cm² above the band gap of 2.39 eV, of which a film 500 nm thick on a mirror, with no reflection at its front, absorbs 5.9. With only the radiative loss of a perfect absorber with that gap, a film's efficiency would be 11.3%. That is as uncertain as the absorption near the edge.", "The shift exceeds the gap that it corrects, so the strength of the absorption near the edge is uncertain. Where that absorption is strong, the index is uncertain too, even at long wavelengths. In a magnet one shift for all transitions is crude, and those within an ion's own shell, which colour many such crystals, are missing.", "The remaining notes are on the crystal's structure and ground state.", "The crystal's relaxation began in space group P312 with 9 atoms in the primitive cell, and didn't keep that symmetry.", "The magnetic order is undecided, since the lowest states are too close to rank with confidence.", "The gap depends on the order: in r²SCAN+U+rVV10 and on the same k-points, another state, with opposed spins and no net moment, has a gap that is 0.14 eV wider."]}, "run_times": {"this_property": ["HSE06 single point with band energies (9 atoms, 32 k-points, bands at 3 k-points, spin-polarised): 31 s on 16 vCPUs (Intel Xeon).", "r²SCAN+U+rVV10 single point with independent-particle optics (9 atoms, 192 k-points, 82 bands, k·p interpolation between the k-points, spin-polarised): 41 s on 16 vCPUs (AMD EPYC).", "r²SCAN+U+rVV10 single point with independent-particle optics (9 atoms, 192 k-points, 1 k-point for the optics, 20 empty bands, spin-polarised): 63 s on 16 vCPUs (Intel Xeon).", "Together these used 36 vCPU-minutes."]}}